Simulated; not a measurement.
{"formula": "Gd2Ru2O7", "space_group": "Fd-3m", "property": "surface energy and band edges", "of": {"face": "(1 0 0)", "termination": "half a plane of Gd2Ru2, with O at 0.85 Å beneath it as cut"}, "method": {"name": "r²SCAN on a slab, with HSE06 for the band edges that are marked so", "program": "dft", "known_error": "Magnets with a gap are untested, and on ten faces of other crystals ionisation energies were on average 0.8 eV too low in r²SCAN and 0.4 eV off in HSE06, and up to 1.7 and 1.1 too low."}, "notes": ["The slab was started in the crystal's magnetic order, and no other was tried at the face.", "The moments are sizes, for each element's outermost atoms, however deep those lie. Each is within a sphere whose radius is about 0.4 of its atom's shortest bond, so a change in that bond at the face changes the value by that alone.", "The cut leaves half of one plane on each side, and a face that ends in a whole plane can have very different values.", "The cut breaks 15.3 Gd–O (2.22 to 2.50 Å) and 11.5 Ru–O (1.99 to 2.02 Å) bonds per nm², for the two new faces together.", "The slab's atoms weren't shaken in DFT, so any distortion that orders the orbitals at the face may have been missed. In our tests with a U on six faces whose ions have a choice of orbitals, shaking lowered two surface energies, by 12 and 23%.", "The slab is bare and stoichiometric. A learned potential (PET-OMat, with Tb for Gd) chose its cut and starting positions, from which r²SCAN relaxed it, with its middle held. A reconstruction may have been missed.", "The remaining notes are on the crystal's structure and ground state.", "r²SCAN can choose the wrong magnetic order, or give one to a crystal that really has none."], "caution": "Some of these results are doubtful; see the notes after them.", "structure": {"origin_choice": 2, "cell": {"a": 10.233}, "sites": [["Gd", "16c", 0, 0, 0], ["Ru", "16d", 0.5, 0.5, 0.5], ["O", "8a", 0.125, 0.125, 0.125], ["O", "48f", 0.416, 0.125, 0.125]], "relaxed_in": "r²SCAN", "starting_structure": "a calculated one from the Materials Project", "slab": {"atoms": 88, "thickness_A": 20.5, "surface_cell": {"a": 7.24, "b": 7.24, "gamma": 90.0}}}, "values": {"surface_energy_J_per_m2": 2.04, "ionisation_energy_eV": 3.32, "electron_affinity_eV": 3.2, "ionisation_energy_hse06_eV": 4.28, "electron_affinity_hse06_eV": 2.72, "gap_at_face_eV": 0.13, "tensile_surface_stress_averaged_over_directions_N_per_m": -1.1, "outer_atoms_move_out_from_slab_middle_A": {"Gd": -0.39, "Ru": -0.96}, "moment_within_spheres_of_topmost_atoms_μB": {"Gd": 6.77, "Ru": 0.5}, "their_moment_within_spheres_in_the_crystal_μB": {"Gd": 6.83, "Ru": 1.17}}, "ground_state": {"method": "r²SCAN", "program": "dft", "energy_above_hull_meV_per_atom": 0, "magnetic_order": "antiferromagnetic", "kind_of_order_is_decided_in_this_method": false}, "notes_on_the_results": {"notes": ["Relaxing moves Ru atoms by up to 1.1 Å, so the values are of a face that has rearranged, and may no longer end as it was cut.", "The surface stress isn't converged with thickness: a thinner slab gives -1.6 N/m.", "The remaining notes are on the crystal's structure and ground state.", "The magnetic order is undecided, since the states that were compared may fill their orbitals differently.", "In its magnetic order, a distortion shifts atoms by up to 0.02 Å, which is averaged out in the structure that is given.", "Without a U, the gap in r²SCAN of a compound with moments on an open d shell can be several times too narrow.", "The ground state leaves out spin–orbit coupling, which is strong on Ru, and can change or remove the moments, and with them the order and any gap."]}, "run_times": {"this_property": ["The learned potential PET-OMat, first guess at the structure, which DFT may not use (44 atoms): 12 s on 4 vCPUs (AMD EPYC).", "The learned potential PET-OMat, screening and relaxations of candidate slabs, 6 runs: from 14 s (at most 96 atoms) to 9.9 min (at most 200 atoms, 4 faces) on 16 vCPUs, summing to 22 min.", "r²SCAN single point, 14 runs (spin-polarised): from 29 s (44 atoms, 4×4×4 k-mesh) to 7.3 min (132 atoms, 12 k-points, cell with vacuum) on 16 vCPUs (AMD EPYC), summing to 36 min.", "r²SCAN single point, 5 runs (spin-polarised, cell with vacuum): from 6.5 min (88 atoms, 48 k-points) to 37 min (264 atoms, 6 k-points) on 32 vCPUs, summing to 1.8 h.", "r²SCAN relaxation in a fixed cell, 6 runs (spin-polarised, cell with vacuum): from 4.1 min (44 atoms, 16 k-points, 9 steps) to 12 min (88 atoms, 16 k-points, 10 steps) on 16 vCPUs (AMD EPYC), summing to 53 min.", "r²SCAN relaxation in a fixed cell (132 atoms, 20 k-points, spin-polarised, cell with vacuum, 7 steps): 13 min on 32 vCPUs (AMD EPYC).", "r²SCAN single point with band energies (132 atoms, 48 k-points, bands at 14 k-points, spin-polarised, cell with vacuum): 13 min on 32 vCPUs (AMD EPYC).", "r²SCAN single point with band energies, 4 runs (spin-polarised): from 14 s (44 atoms, 18 k-points, bands at 1 k-point) to 9.3 min (132 atoms, 12 k-points, bands at 14 k-points, cell with vacuum) on 16 vCPUs (AMD EPYC), summing to 16 min.", "HSE06 single point with band energies (44 atoms, 18 k-points, bands at 1 k-point, spin-polarised): 87 s on 32 vCPUs (AMD EPYC).", "HSE06 single point, with its SCF unconverged (88 atoms, 6 k-points, spin-polarised, cell with vacuum): 21 min on 32 vCPUs (AMD EPYC).", "HSE06 single point, unfinished, 2 runs (88 atoms, 6 k-points, spin-polarised, cell with vacuum): 20 h each on 32 vCPUs (AMD EPYC).", "HSE06 single point (44 atoms, 9 k-points, spin-polarised, cell with vacuum): 77 min on 16 vCPUs (AMD EPYC).", "r²SCAN single point, out of memory, 2 runs (264 atoms, 20 k-points, spin-polarised, cell with vacuum): 14 s each on 16 vCPUs (AMD EPYC).", "Together these used 1419 vCPU-hours.", "These runs were for 6 cuts of its faces together."]}}